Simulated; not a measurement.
{"formula": "V3Pt5", "space_group": "P4/mmm", "property": "magnetic moments under pressure", "method": {"name": "r²SCAN, from cells of slightly less and more volume with the shape and atoms relaxed, at 0 K", "program": "dft", "known_error": "In our tests of r²SCAN on three strongly magnetic metals, the net moment's fall with pressure was within 12% of the measured one in two of them, but three times too small in YFe₂, and in 29 crystals whose d ln m/d ln V was 1 or more, another meta-GGA found no magnetic order in half, and typically differed by a factor of two in the rest."}, "notes": ["The values leave out spin–orbit coupling."], "caution": "Some of these results are doubtful; see the notes after them.", "values": {"log_moment_slope_with_log_volume": 5.52, "hydrostatic_bulk_modulus_GPa": 240}, "structure": {"cell": {"a": 2.718, "c": 15.584}, "sites": [["V", "1a", 0, 0, 0], ["V", "2h", 0.5, 0.5, 0.3764], ["Pt", "1b", 0, 0, 0.5], ["Pt", "2g", 0, 0, 0.2598], ["Pt", "2h", 0.5, 0.5, 0.1191]], "relaxed_in": "r²SCAN", "starting_structure": "a calculated one from the Alexandria database"}, "ground_state": {"method": "r²SCAN", "program": "dft", "energy_above_hull_meV_per_atom": 37, "magnetic_order": "antiferromagnetic"}, "notes_on_the_results": {"notes": ["With 2% less and more volume (steps of 0.02 in ln V), and the shape and atoms relaxed, in the same magnetic order, the pressure changes by +5.05 and −4.54 GPa, which is a bulk modulus of 240 GPa. Each 1% of volume changes a by 0.32% and c by 0.36%.", "The integral of the spin density's size, which is 0.18 μB per atom, changes by −11.75% when squeezed and by +10.32% when stretched, so d ln m/d ln V is 5.52.", "Its elastic constants didn't settle whether the structure is mechanically stable, and these results are for it with its symmetry kept.", "The remaining notes are on the crystal's structure and ground state.", "Only some starts reach its moments, and DFT often gives such a metal moments that the real one lacks, so this one's may not be real."]}, "run_times": {"this_property": ["r²SCAN relaxation in a fixed cell, 5 runs (16 atoms, 392 k-points, spin-polarised): from 41 s (2 steps) to 91 s (3 steps) on 16 vCPUs (AMD EPYC), summing to 5.0 min."]}}